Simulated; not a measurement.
{"formula": "BaScO2F", "space_group": "P4/mmm", "property": "band gap", "method": {"name": "HSE06, without phonons or spin–orbit coupling, but for the values that name the coupling", "program": "dft"}, "structure": {"cell": {"a": 4.164, "c": 4.161}, "sites": [["Ba", "1a", 0, 0, 0], ["Sc", "1d", 0.5, 0.5, 0.5], ["O", "2e", 0, 0.5, 0.5], ["F", "1c", 0.5, 0.5, 0]], "relaxed_in": "r²SCAN", "starting_structure": "a calculated one from the Alexandria database"}, "values": {"band_gap_eV": 4.84, "gap_type": "indirect", "valence_top_at": "A", "conduction_bottom_at": "Γ", "least_direct_gap_eV": 5.25, "least_direct_gap_at": "Γ", "band_gap_with_spin_orbit_eV": 4.83}, "ground_state": {"method": "r²SCAN", "program": "dft", "energy_above_hull_meV_per_atom": 75, "band_gap_eV": 3.62, "magnetic_order": "none"}, "notes_on_the_results": {"notes": ["The gap with spin–orbit coupling is HSE06's, less the 0.01 eV that the coupling takes from the gap in r²SCAN on this structure."], "on_the_method": {"known_error": "In our tests on crystals other than halides to which it gave 4 to 6 eV, HSE06 missed 14 measured band gaps by 0.4 eV on average, nearly always too narrow, and 28 edges of absorption by as much, either way."}}, "run_times": {"this_property": ["HSE06 single point with band energies (5 atoms, 5×5×5 k-mesh, bands at 3 k-points): 7 s on 16 vCPUs (AMD EPYC).", "r²SCAN+SOC single point with band energies (5 atoms, 128 k-points, with a search for the band edges over many further k-points): 7 s on 16 vCPUs (AMD EPYC).", "Together these used 3.7 vCPU-minutes.", "Of these, the runs added for a study of the band edges with spin–orbit coupling (methods run: r²SCAN+SOC) used 1.9 vCPU-minutes.", "A calculation may also rest on runs that weren't added for it."]}}